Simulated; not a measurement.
{"material": "β-AlIn₀.₂₅Ga₀.₇₅O₃/β-Ga₂O₃ on β-Ga₂O₃(−201)", "family": "junctions of β-Ga₂O₃'s alloys", "design": {"substrate": "beta-Ga2O3", "face": "-201", "first": "beta-AlIn0.25Ga0.75O3", "second": "beta-Ga2O3"}, "junction": "β-AlIn₀.₂₅Ga₀.₇₅O₃/β-Ga₂O₃ on β-Ga₂O₃(−201)", "structure": "β-gallia", "substrate": "β-Ga₂O₃", "face": "(−201)", "method": {"program": "dft", "version": "0.2.0 for most permittivities and relaxations of superlattices", "settings": "PAW at 520 eV. Each layer is relaxed in r²SCAN as a strained bulk crystal. Its band edges are those of a dielectric-dependent hybrid, which is PBE0 with its share of exact exchange set once to the inverse of the layer's electronic permittivity in r²SCAN. r²SCAN adds the shifts from a finer k-mesh and from spin–orbit coupling. The potentials at the atoms of an r²SCAN superlattice line up the two layers, whose middles are held while the interfaces relax, and the barriers are the mean of its two interfaces'."}, "check_against_measurements": {"summary": "The barrier for electrons was compared with 10 measured junctions of β-(Al,Ga)₂O₃ on β-Ga₂O₃ (Bhuiyan et al., 2020, 2021 and 2023; Wakabayashi et al., 2018), each a valence offset from photoemission plus measured gaps, with up to 52% Al, which was rounded to eighths. Its mean error was 0.07 eV in a value and 0.12 eV in a change between two junctions, but nine of the ten come from one laboratory and are uncertain by 0.15 to 0.2 eV, and four are on (100), which isn't offered here since its calculated value depends by up to 0.2 eV on where the alloy's cell is cut. The barrier for holes, on which the type of alignment rests, failed its check, and the face's effect, alloys with In or more Al, other substrates and the gaps are unchecked.", "properties": {"barrier for electrons": {"bar": "met", "least_change_taken_as_resolved": "0.2 eV"}}, "failed": {"barrier for holes": "an error in a change of 0.133 eV, against a bar of 0.06 and 0.125 for predicting no change"}}, "warnings": "An alloy is one small ordered cell, the interfaces are undoped, and the atoms don't vibrate. Whether a layer could be grown, or would relax its strain, separate or take another structure, is untested.", "definitions": "The barrier for electrons is the second layer's conduction edge less the first's, and that for holes is the first's valence edge less the second's. Of the four methods, the last is the result, and the only one that the check against measurements speaks of. The substrate only sets the lattice in the plane. Strain is positive under tension, against a lattice that in an alloy is interpolated linearly between calculated ones.", "barriers_from_the_first_layer_into_the_second_eV": {"r²SCAN": {"electrons": -0.62, "holes": 0.191}, "HSE06": {"electrons": -0.551, "holes": 0.166}, "dielectric-dependent hybrid": {"electrons": -0.657, "holes": -0.039}, "that hybrid with spin–orbit coupling": {"electrons": -0.657, "holes": -0.039}}, "calculated_alignment": "between straddling and staggered, as one barrier is under 0.1 eV", "layers": [{"material": "β-AlIn₀.₂₅Ga₀.₇₅O₃", "is_an_ordered_model_of_an_alloy": true, "strains_along_the_cell_vectors_in_the_plane_percent": [0.11, 0.6], "principal_strains_in_the_plane_percent": [0.11, 0.6], "strain_along_the_growth_percent": -0.18, "mean_bonds_A": {"In–O": 2.132, "Al–O": 1.955, "Al–O in tetrahedra": 1.797, "Ga–O in tetrahedra": 1.841}, "electronic_permittivity_r2scan": 3.4, "share_of_exact_exchange": 0.294, "orbitals_of_the_edges_r2scan": {"valence": {"O 2p": 0.98, "Al 3p": 0.007}, "conduction": {"O 2s": 0.286, "O 2p": 0.09, "In 5s": 0.165, "Al 3s": 0.14, "Al 3p": 0.008, "Ga 4s": 0.296, "Ga 4p": 0.011}}, "gap_eV": {"r²SCAN": 3.452, "HSE06": 4.558, "dielectric-dependent hybrid": 5.746, "that hybrid with spin–orbit coupling": 5.746}, "structure_before_relaxing_A": {"symbols": ["O", "O", "O", "O", "O", "O", "O", "O", "O", "O", "O", "O", "In", "Al", "Al", "Al", "Al", "Ga", "Ga", "Ga"], "cell": [[14.736743, 0.0, 0.0], [0.0, 3.039, 0.0], [3.399113, 0.0, 4.64372]], "positions": [[3.287064, 0.0, 1.007687], [10.655436, 1.5195, 1.007687], [13.052986, 0.0, 1.021618], [5.684614, 1.5195, 1.021618], [8.21019, 0.0, 1.230586], [15.578561, 1.5195, 1.230586], [9.925667, 0.0, 3.413134], [2.557295, 1.5195, 3.413134], [5.082871, 0.0, 3.622101], [12.451243, 1.5195, 3.622101], [14.848792, 0.0, 3.636033], [7.480421, 1.5195, 3.636033], [5.030887, 0.0, 0.027862], [12.399259, 1.5195, 0.027862], [13.104969, 0.0, 4.615858], [5.736597, 1.5195, 4.615858], [14.719095, 0.0, 1.787832], [7.350723, 1.5195, 1.787832], [3.416761, 0.0, 2.855888], [10.785133, 1.5195, 2.855888]]}, "structure_after_relaxing_A": {"symbols": ["O", "O", "O", "O", "O", "O", "O", "O", "O", "O", "O", "O", "In", "Al", "Al", "Al", "Al", "Ga", "Ga", "Ga"], "cell": [[14.736743, 0.0, 0.0], [0.0, 3.039, 0.0], [3.457972, 0.0, 4.645334]], "positions": [[3.086415, -0.0, 1.039402], [10.767734, 1.5195, 0.932976], [13.088442, -0.0, 0.976015], [5.774013, 1.5195, 1.174379], [8.386043, 0.0, 1.196923], [15.463476, 1.5195, 1.257423], [10.16043, 0.0, 3.339848], [2.503892, 1.5195, 3.447463], [4.974859, -0.0, 3.753018], [12.619109, 1.5195, 3.677327], [14.897972, -0.0, 3.597919], [7.332486, 1.5195, 3.600368], [5.01572, -0.0, -0.014876], [12.409303, 1.5195, -0.00709], [13.279413, 0.0, 4.608712], [5.621607, 1.5195, 4.675388], [14.690687, -0.0, 1.784245], [7.488544, 1.5195, 1.744209], [3.359591, -0.0, 2.887664], [11.027418, 1.5195, 2.782024]]}}, {"material": "β-Ga₂O₃", "is_an_ordered_model_of_an_alloy": false, "strains_along_the_cell_vectors_in_the_plane_percent": [0.0, 0.0], "principal_strains_in_the_plane_percent": [0.0, 0.0], "strain_along_the_growth_percent": -0.01, "mean_bonds_A": {"Ga–O": 1.998, "Ga–O in tetrahedra": 1.844}, "electronic_permittivity_r2scan": 3.77, "share_of_exact_exchange": 0.265, "orbitals_of_the_edges_r2scan": {"valence": {"O 2p": 0.986, "Ga 4p": 0.005, "Ga 3d": 0.007}, "conduction": {"O 2s": 0.318, "O 2p": 0.009, "Ga 4s": 0.66, "Ga 4p": 0.012}}, "gap_eV": {"r²SCAN": 3.023, "HSE06": 4.173, "dielectric-dependent hybrid": 5.05, "that hybrid with spin–orbit coupling": 5.05}, "structure_before_relaxing_A": {"symbols": ["O", "O", "O", "O", "O", "O", "O", "O", "O", "O", "O", "O", "Ga", "Ga", "Ga", "Ga", "Ga", "Ga", "Ga", "Ga"], "cell": [[14.736743, 0.0, 0.0], [0.0, 3.039, 0.0], [3.426622, 0.0, 4.690708]], "positions": [[3.293034, 0.0, 1.017884], [10.661405, 1.5195, 1.017884], [13.059038, 0.0, 1.031956], [5.690666, 1.5195, 1.031956], [8.21748, 0.0, 1.243038], [15.585851, 1.5195, 1.243038], [9.945886, 0.0, 3.44767], [2.577514, 1.5195, 3.44767], [5.104328, 0.0, 3.658752], [12.4727, 1.5195, 3.658752], [14.870332, 0.0, 3.672824], [7.50196, 1.5195, 3.672824], [5.031053, 0.0, 0.028144], [12.399424, 1.5195, 0.028144], [13.132313, 0.0, 4.662564], [5.763942, 1.5195, 4.662564], [14.729686, 0.0, 1.805923], [7.361314, 1.5195, 1.805923], [3.43368, 0.0, 2.884785], [10.802051, 1.5195, 2.884785]]}, "structure_after_relaxing_A": {"symbols": ["O", "O", "O", "O", "O", "O", "O", "O", "O", "O", "O", "O", "Ga", "Ga", "Ga", "Ga", "Ga", "Ga", "Ga", "Ga"], "cell": [[14.736743, 0.0, 0.0], [0.0, 3.039, 0.0], [3.426225, 0.0, 4.690446]], "positions": [[3.297421, 0.0, 1.017088], [10.665793, 1.5195, 1.017088], [13.067988, 0.0, 1.028597], [5.699616, 1.5195, 1.028597], [8.21696, 0.0, 1.236685], [15.585331, 1.5195, 1.236685], [9.946008, 0.0, 3.453761], [2.577637, 1.5195, 3.453761], [5.09498, 0.0, 3.661849], [12.463352, 1.5195, 3.661849], [14.865547, 0.0, 3.673358], [7.497175, 1.5195, 3.673358], [5.039426, 0.0, 0.014017], [12.407798, 1.5195, 0.014017], [13.123541, 0.0, 4.676429], [5.75517, 1.5195, 4.676429], [14.726074, 0.0, 1.811683], [7.357702, 1.5195, 1.811683], [3.436894, 0.0, 2.878763], [10.805266, 1.5195, 2.878763]]}}], "superlattice": {"thicknesses_A": {"β-AlIn₀.₂₅Ga₀.₇₅O₃": 13.9, "β-Ga₂O₃": 14.1}, "atoms_held": [1, 4, 7, 10, 13, 16, 19, 22, 25, 28, 31, 34, 37, 40, 43, 46, 49, 52, 55, 58, 61, 64, 67, 70, 73, 76, 79, 82, 85, 88, 91, 94, 97, 100, 103, 106, 109, 112, 115, 118], "structure_before_relaxing_A": {"symbols": ["O", "O", "O", "O", "O", "O", "O", "O", "O", "O", "O", "O", "O", "O", "O", "O", "O", "O", "O", "O", "O", "O", "O", "O", "O", "O", "O", "O", "O", "O", "O", "O", "O", "O", "O", "O", "In", "In", "In", "Al", "Al", "Al", "Al", "Al", "Al", "Al", "Al", "Al", "Al", "Al", "Al", "Ga", "Ga", "Ga", "Ga", "Ga", "Ga", "Ga", "Ga", "Ga", "O", "O", "O", "O", "O", "O", "O", "O", "O", "O", "O", "O", "O", "O", "O", "O", "O", "O", "O", "O", "O", "O", "O", "O", "O", "O", "O", "O", "O", "O", "O", "O", "O", "O", "O", "O", "Ga", "Ga", "Ga", "Ga", "Ga", "Ga", "Ga", "Ga", "Ga", "Ga", "Ga", "Ga", "Ga", "Ga", "Ga", "Ga", "Ga", "Ga", "Ga", "Ga", "Ga", "Ga", "Ga", "Ga"], "cell": [[14.736743, 0.0, 0.0], [0.0, 3.039, 0.0], [5.915848, 0.0, 28.00734]], "positions": [[3.086415, 0.0, 1.039402], [6.544387, 0.0, 5.684736], [10.002359, 0.0, 10.33007], [10.767734, 1.5195, 0.932976], [14.225706, 1.5195, 5.57831], [2.946935, 1.5195, 10.223644], [13.088442, 0.0, 0.976015], [1.809671, 0.0, 5.621349], [5.267643, 0.0, 10.266683], [5.774013, 1.5195, 1.174379], [9.231985, 1.5195, 5.819713], [12.689957, 1.5195, 10.465047], [8.386043, 0.0, 1.196923], [11.844015, 0.0, 5.842257], [15.301987, 0.0, 10.487591], [0.726733, 1.5195, 1.257423], [4.184705, 1.5195, 5.902757], [7.642677, 1.5195, 10.548091], [10.16043, 0.0, 3.339848], [13.618402, 0.0, 7.985182], [17.076374, 0.0, 12.630516], [2.503892, 1.5195, 3.447463], [5.961864, 1.5195, 8.092797], [9.419836, 1.5195, 12.738131], [4.974859, 0.0, 3.753018], [8.432831, 0.0, 8.398352], [11.890803, 0.0, 13.043686], [12.619109, 1.5195, 3.677327], [16.077081, 1.5195, 8.322661], [4.79831, 1.5195, 12.967995], [14.897972, 0.0, 3.597919], [3.619201, 0.0, 8.243253], [7.077173, 0.0, 12.888587], [7.332486, 1.5195, 3.600368], [10.790458, 1.5195, 8.245702], [14.24843, 1.5195, 12.891036], [10.931568, 0.0, 27.992464], [8.473692, 0.0, 4.630458], [11.931664, 0.0, 9.275792], [18.325151, 1.5195, 28.00025], [1.130532, 1.5195, 4.638244], [4.588504, 1.5195, 9.283578], [13.279413, 0.0, 4.608712], [2.000642, 0.0, 9.254046], [5.458614, 0.0, 13.89938], [5.621607, 1.5195, 4.675388], [9.079579, 1.5195, 9.320722], [12.537551, 1.5195, 13.966056], [14.690687, 0.0, 1.784245], [3.411916, 0.0, 6.429579], [6.869888, 0.0, 11.074913], [7.488544, 1.5195, 1.744209], [10.946516, 1.5195, 6.389543], [14.404488, 1.5195, 11.034877], [3.359591, 0.0, 2.887664], [6.817563, 0.0, 7.532998], [10.275535, 0.0, 12.178332], [11.027418, 1.5195, 2.782024], [14.48539, 1.5195, 7.427358], [3.206619, 1.5195, 12.072692], [13.671337, 0.0, 14.95309], [17.097562, 0.0, 19.643536], [5.787044, 0.0, 24.333982], [6.302966, 1.5195, 14.95309], [9.729191, 1.5195, 19.643536], [13.155416, 1.5195, 24.333982], [8.705161, 0.0, 14.964599], [12.131386, 0.0, 19.655045], [15.557611, 0.0, 24.345491], [16.073532, 1.5195, 14.964599], [4.763014, 1.5195, 19.655045], [8.189239, 1.5195, 24.345491], [3.854133, 0.0, 15.172687], [7.280358, 0.0, 19.863133], [10.706583, 0.0, 24.553579], [11.222504, 1.5195, 15.172687], [14.648729, 1.5195, 19.863133], [18.074954, 1.5195, 24.553579], [5.583181, 0.0, 17.389763], [9.009406, 0.0, 22.080209], [12.435631, 0.0, 26.770655], [12.951553, 1.5195, 17.389763], [16.377778, 1.5195, 22.080209], [19.804003, 1.5195, 26.770655], [15.468896, 0.0, 17.597851], [18.895121, 0.0, 22.288297], [7.584603, 0.0, 26.978743], [8.100525, 1.5195, 17.597851], [11.52675, 1.5195, 22.288297], [14.952975, 1.5195, 26.978743], [10.50272, 0.0, 17.60936], [13.928945, 0.0, 22.299806], [17.35517, 0.0, 26.990252], [17.871091, 1.5195, 17.60936], [6.560573, 1.5195, 22.299806], [9.986798, 1.5195, 26.990252], [15.413342, 0.0, 13.950019], [4.102824, 0.0, 18.640465], [7.529049, 0.0, 23.330911], [8.044971, 1.5195, 13.950019], [11.471196, 1.5195, 18.640465], [14.897421, 1.5195, 23.330911], [8.760714, 0.0, 18.612431], [12.186939, 0.0, 23.302877], [15.613164, 0.0, 27.993323], [16.129086, 1.5195, 18.612431], [19.555311, 1.5195, 23.302877], [8.244793, 1.5195, 27.993323], [10.363247, 0.0, 15.747685], [13.789472, 0.0, 20.438131], [17.215697, 0.0, 25.128577], [17.731618, 1.5195, 15.747685], [6.4211, 1.5195, 20.438131], [9.847325, 1.5195, 25.128577], [13.81081, 0.0, 16.814765], [17.237035, 0.0, 21.505211], [5.926517, 0.0, 26.195657], [6.442439, 1.5195, 16.814765], [9.868664, 1.5195, 21.505211], [13.294889, 1.5195, 26.195657]]}, "structure_after_relaxing_A": {"symbols": ["O", "O", "O", "O", "O", "O", "O", "O", "O", "O", "O", "O", "O", "O", "O", "O", "O", "O", "O", "O", "O", "O", "O", "O", "O", "O", "O", "O", "O", "O", "O", "O", "O", "O", "O", "O", "In", "In", "In", "Al", "Al", "Al", "Al", "Al", "Al", "Al", "Al", "Al", "Al", "Al", "Al", "Ga", "Ga", "Ga", "Ga", "Ga", "Ga", "Ga", "Ga", "Ga", "O", "O", "O", "O", "O", "O", "O", "O", "O", "O", "O", "O", "O", "O", "O", "O", "O", "O", "O", "O", "O", "O", "O", "O", "O", "O", "O", "O", "O", "O", "O", "O", "O", "O", "O", "O", "Ga", "Ga", "Ga", "Ga", "Ga", "Ga", "Ga", "Ga", "Ga", "Ga", "Ga", "Ga", "Ga", "Ga", "Ga", "Ga", "Ga", "Ga", "Ga", "Ga", "Ga", "Ga", "Ga", "Ga"], "cell": [[14.736743, 0.0, 0.0], [0.0, 3.039, 0.0], [5.915848, 0.0, 28.00734]], "positions": [[3.129548, 0.0, 1.060068], [6.544387, 0.0, 5.684736], [10.018789, 0.0, 10.335706], [10.823136, 1.5195, 0.964651], [14.225706, 1.5195, 5.57831], [2.934438, 1.5195, 10.259387], [13.121518, 0.0, 0.980968], [1.809671, 0.0, 5.621349], [5.273847, 0.0, 10.248732], [5.734454, 1.5195, 1.170335], [9.231985, 1.5195, 5.819713], [12.722624, 1.5195, 10.490187], [8.329892, -0.0, 1.241516], [11.844015, 0.0, 5.842257], [15.298604, 0.0, 10.472913], [0.699421, 1.5195, 1.293887], [4.184705, 1.5195, 5.902757], [7.650295, 1.5195, 10.562888], [10.161208, -0.0, 3.349093], [13.618402, 0.0, 7.985182], [16.885364, -0.0, 12.700177], [2.505175, 1.5195, 3.44696], [5.961864, 1.5195, 8.092797], [9.483628, 1.5195, 12.743869], [4.985942, 0.0, 3.762429], [8.432831, 0.0, 8.398352], [12.001904, 0.0, 13.00794], [12.634123, 1.5195, 3.681837], [16.077081, 1.5195, 8.322661], [4.661264, 1.5195, 12.979441], [14.904567, -0.0, 3.618867], [3.619201, 0.0, 8.243253], [6.962511, -0.0, 12.883135], [7.319266, 1.5195, 3.620003], [10.790458, 1.5195, 8.245702], [14.403692, 1.5195, 12.958538], [10.936454, 0.0, 27.957472], [8.473692, 0.0, 4.630458], [11.94967, 0.0, 9.295819], [18.385351, 1.5195, 28.012125], [1.130532, 1.5195, 4.638244], [4.587953, 1.5195, 9.304128], [13.285213, -0.0, 4.62787], [2.000642, 0.0, 9.254046], [5.328452, -0.0, 13.908853], [5.627211, 1.5195, 4.692372], [9.079579, 1.5195, 9.320722], [12.68498, 1.5195, 13.91811], [14.686737, -0.0, 1.822411], [3.411916, 0.0, 6.429579], [6.858101, -0.0, 11.065054], [7.431761, 1.5195, 1.770668], [10.946516, 1.5195, 6.389543], [14.442717, 1.5195, 11.087894], [3.375161, 0.0, 2.907535], [6.817563, 0.0, 7.532998], [10.349556, 0.0, 12.184407], [11.034968, 1.5195, 2.809833], [14.48539, 1.5195, 7.427358], [3.03554, 1.5195, 12.138901], [13.628432, -0.0, 14.932274], [17.097562, 0.0, 19.643536], [5.770258, -0.0, 24.33214], [6.251287, 1.5195, 14.921591], [9.729191, 1.5195, 19.643536], [13.171504, 1.5195, 24.296698], [8.675723, -0.0, 14.95799], [12.131386, 0.0, 19.655045], [15.548569, -0.0, 24.365974], [16.091109, 1.5195, 14.972077], [4.763014, 1.5195, 19.655045], [8.159463, 1.5195, 24.319808], [3.903507, 0.0, 15.133066], [7.280358, 0.0, 19.863133], [10.717297, 0.0, 24.56804], [11.25277, 1.5195, 15.148315], [14.648729, 1.5195, 19.863133], [18.061501, 1.5195, 24.537177], [5.581124, 0.0, 17.380922], [9.009406, 0.0, 22.080209], [12.633297, 0.0, 26.704361], [12.94935, 1.5195, 17.390692], [16.377778, 1.5195, 22.080209], [19.74376, 1.5195, 26.772664], [15.453584, -0.0, 17.59222], [18.895121, 0.0, 22.288297], [7.471795, -0.0, 27.024181], [8.085133, 1.5195, 17.592876], [11.52675, 1.5195, 22.288297], [15.095526, 1.5195, 26.969685], [10.496585, 0.0, 17.589659], [13.928945, 0.0, 22.299806], [17.467155, 0.0, 26.997543], [17.873409, 1.5195, 17.592761], [6.560573, 1.5195, 22.299806], [9.821953, 1.5195, 26.915467], [15.400625, -0.0, 13.972868], [4.102824, 0.0, 18.640465], [7.508869, -0.0, 23.308999], [7.986915, 1.5195, 13.938321], [11.471196, 1.5195, 18.640465], [14.903553, 1.5195, 23.309388], [8.758188, 0.0, 18.593352], [12.186939, 0.0, 23.302877], [15.739142, 0.0, 27.989837], [16.122307, 1.5195, 18.593283], [19.555311, 1.5195, 23.302877], [8.095566, 1.5195, 28.043786], [10.366284, 0.0, 15.709811], [13.789472, 0.0, 20.438131], [17.220899, -0.0, 25.144456], [17.774306, 1.5195, 15.719866], [6.4211, 1.5195, 20.438131], [9.813391, 1.5195, 25.066864], [13.794411, -0.0, 16.795579], [17.237035, 0.0, 21.505211], [5.8526, -0.0, 26.191527], [6.433637, 1.5195, 16.788349], [9.868664, 1.5195, 21.505211], [13.473697, 1.5195, 26.125115]]}}, "run_times": ["r²SCAN relaxation of a strained layer in the DFT code (20 atoms): 40 s on 16 vCPUs (AMD EPYC).", "r²SCAN bands and permittivity of a strained layer in the DFT code (20 atoms): 39 s on 16 vCPUs (AMD EPYC).", "r²SCAN, HSE06, dielectric-dependent hybrid and spin–orbit levels of a strained layer in the DFT code (20 atoms): 39 s on 16 vCPUs (AMD EPYC).", "r²SCAN relaxation of a strained layer in the DFT code (20 atoms): 19 s on 16 vCPUs (AMD EPYC).", "r²SCAN bands and permittivity of a strained layer in the DFT code (20 atoms): 196 s on 16 vCPUs (AMD EPYC).", "r²SCAN, HSE06, dielectric-dependent hybrid and spin–orbit levels of a strained layer in the DFT code (20 atoms): 56 s on 16 vCPUs (Intel Xeon).", "r²SCAN relaxation of the superlattice (120 atoms): 66 s on 16 vCPUs (AMD EPYC)."]}